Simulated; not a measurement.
{"formula": "Y4SiS3", "space_group": "I4/mmm", "property": "Bader charges", "method": {"name": "r²SCAN, with Bader's analysis of the density", "program": "our DFT code", "known_error": "In our tests on over 100 crystals, our DFT code's and VASP's mean charges of an element differed by 0.01 e in the median, and by about 0.3 e at most, in perchlorates, where our DFT code's match a calculation with all the electrons."}, "notes": ["A Bader charge is not an oxidation state: in a salt it's usually smaller, and in an alloy it also counts how the atoms share the space.", "Our own script averages the atoms' charges, and gives any maximum of the density on a bond between two like atoms of a non-metal or metalloid to those atoms.", "Electrons between the atoms, as in an electride, count as an atom's unless the density has a maximum there."], "values": {"mean_charges_e": {"Y": 1.75, "Si": -2.15, "S": -1.62}, "mean_basin_volumes_Å3": {"Y": 15.5, "Si": 32.6, "S": 27.7}}, "structure": {"cell": {"a": 5.614, "c": 11.264}, "sites": [["Y", "4c", 0, 0.5, 0], ["Y", "4e", 0, 0, 0.247], ["Si", "2a", 0, 0, 0], ["S", "2b", 0, 0, 0.5], ["S", "4d", 0, 0.5, 0.25]], "relaxed_in": "r²SCAN", "starting_structure": "a calculated one from the Materials Project"}, "ground_state": {"method": "r²SCAN", "program": "our DFT code", "energy_above_hull_meV_per_atom": 0, "magnetic_order": "none"}, "run_times": {"this_property": ["Our DFT code, r²SCAN single point with Bader charges (8 atoms, 600 k-points): 16 s on 4 vCPUs (AMD EPYC)."]}}